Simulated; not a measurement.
{"formula": "Ca2NF", "space_group": "R-3m", "property": "band gap", "method": {"name": "HSE06, without phonons or spin–orbit coupling, but for the values that name the coupling", "program": "dft", "known_error": "In our tests on 150 semiconductors to which it gave 1 to 4 eV, HSE06 missed the measured gap by 0.3 eV on average, and was up to about 1 eV too narrow in ionic ones."}, "structure": {"cell": {"a": 3.519, "c": 17.109}, "sites": [["Ca", "6c", 0, 0, 0.2603], ["N", "3a", 0, 0, 0], ["F", "3b", 0, 0, 0.5]], "relaxed_in": "r²SCAN", "starting_structure": "a calculated one from the Materials Project"}, "values": {"band_gap_eV": 3.1, "gap_type": "direct", "valence_top_at": "Γ", "conduction_bottom_at": "Γ", "least_direct_gap_eV": 3.1, "band_gap_with_spin_orbit_eV": 3.1}, "ground_state": {"method": "r²SCAN", "program": "dft", "energy_above_hull_meV_per_atom": 0, "band_gap_eV": 2.47, "magnetic_order": "none"}, "notes_on_the_results": {"notes": ["Spin–orbit coupling doesn't change the gap in r²SCAN on this structure, and so is taken not to change HSE06's."]}, "run_times": {"this_property": ["HSE06 single point with band energies (4 atoms, 196 k-points, bands at 3 k-points): 5 s on 16 vCPUs (AMD EPYC).", "r²SCAN+SOC single point with band energies (4 atoms, 196 k-points, with a search for the band edges over many further k-points): 12 s on 4 vCPUs (AMD EPYC).", "Together these used 2.1 vCPU-minutes.", "Of these, the runs added for a study of the band edges with spin–orbit coupling (methods run: r²SCAN+SOC) used 48 vCPU-seconds.", "A calculation may also rest on runs that weren't added for it."]}}